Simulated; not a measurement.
{"formula": "BNH2Br2", "space_group": "Cmc2_1", "property": "refractive index and optical absorption", "method": {"name": "r²SCAN+rVV10 by independent particles, moved to HSE06's gap, without excitons, local fields, phonons or spin–orbit coupling", "program": "dft", "known_error": "In our tests on 54 crystals with direct gaps over 1.2 eV, it missed the refractive index measured below the gap by 3% on average, while Abbe numbers were about a quarter too high, and absorption near the edge was often only half the measured."}, "notes": ["Local fields would lower the index and the absorption most for light polarised perpendicular to its chains.", "The onsets rest on HSE06's gap, which is too narrow in such halides, and leave out excitons, which lower a real edge and so take back part of that error. In our tests on five, that gap lay from 1.5 eV under the measured edge of absorption to 0.3 above it.", "Coordinates of k are in the reciprocal axes of the conventional cell.", "The remaining notes are on the crystal's structure and ground state.", "The gap in r²SCAN+rVV10 is typically 20 to 30% too narrow, by our tests."], "structure": {"cell": {"a": 12.804, "b": 6.608, "c": 4.668}, "sites": [["B", "4a", 0, 0.1144, 0], ["N", "4a", 0, 0.093, 0.3394], ["H", "8b", 0.0632, 0.1731, 0.4145], ["Br", "8b", 0.132, 0.2642, 0.8915]], "relaxed_in": "r²SCAN+rVV10", "starting_structure": "a calculated one from the Alexandria database"}, "values": {"refractive_index_at_long_wavelengths": 1.75, "electronic_permittivity": 3.06, "refractive_index_at_589_nm": 1.77, "refractive_index_at_589_nm_by_polarisation": {"along a": 1.86, "along b": 1.72, "along c": 1.74}, "birefringence_at_long_wavelengths": 0.132, "birefringence_at_589_nm": 0.141, "abbe_number": 45, "onset_of_direct_absorption_at_1_per_μm_eV": 6.71, "onset_above_band_gap_eV": 0.63, "onset_of_direct_absorption_at_10_per_μm_eV": 6.92, "direct_absorption_at_589_nm_per_μm": 0, "efficiency_of_an_ideal_solar_cell_0.5_μm_thick_by_direct_absorption_percent": 0.0}, "ground_state": {"method": "r²SCAN+rVV10", "program": "dft", "energy_above_hull_meV_per_atom": 44, "magnetic_order": "none"}, "notes_on_the_results": {"notes": ["Every transition is moved up by 0.83 eV, which makes the least direct gap 6.08 eV, as in HSE06. That is also its band gap.", "The transition across r²SCAN+rVV10's least direct gap, at the zone-boundary point k = (1, 0, 0), is forbidden or nearly so: its Kane energy 2|p|²/m is under 0.01 eV. The first transition at that point whose mean Kane energy is 1 eV or more lies 0.64 eV higher.", "Direct absorption that is under 1 per μm, but can still matter in a thick piece, begins at the least direct gap of 6.08 eV.", "Some polarisation reaches 1 per μm at 6.65 eV, and at 6.75 eV all of them do, a spread of 0.10 eV. By axis, it is first reached at 6.65 eV along a, 6.71 eV along b and 6.75 eV along c.", "Up to 13 eV, the mean ε₂, smoothed by 0.1 eV, has peaks of 3.0 at 7.3 eV, 3.6 at 8.8 eV, 6.7 at 9.8 eV and 5.9 at 10.6 eV."]}, "run_times": {"this_property": ["HSE06 single point with band energies (12 atoms, 32 k-points, bands at 4 k-points): 5 s on 16 vCPUs (AMD EPYC).", "r²SCAN+rVV10 single point with independent-particle optics (12 atoms, 96 k-points, 48-point k-mesh for the optics, 65 bands, k·p interpolation between the k-points): 67 s on 4 vCPUs (Intel Xeon).", "r²SCAN+rVV10 single point with independent-particle optics (12 atoms, 96 k-points, 1 k-point for the optics, 25 empty bands): 43 s on 4 vCPUs (Intel Xeon).", "Together these used 8.7 vCPU-minutes."]}}